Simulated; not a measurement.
{"material": "amorphous SiO₂/largely crystalline HfO₂ with an oxide layer of 50% Dy and 50% Sn", "family": "dipole layers between amorphous silica and largely crystalline hafnia", "design": {"dopant": "Sn", "codopant": "Dy", "share": 50}, "added_cations_1e14_per_cm2": {"Dy": 3.63, "Sn": 3.63}, "method": "Learned potentials made this structure. NEP89 quenched the two films, and PET-MAD relaxed them, and then, with every mass set to 25 u, melted the middle of the stack at 5000 K, held it at 3200 K for 4.5 ps, cooled it to 1400 K in 9 ps and then to 100 K, and relaxed it. r²SCAN in our DFT code at 500 eV (PAW, Γ point, dipole correction) then relaxed it for up to 12 steps, towards 0.12 eV/Å. Atoms tagged 0 stayed where the potentials put them, and those tagged 2 moved as one body. The undoped stacks' and crystalline oxides' values were calculated beforehand in our DFT code, with the same PAW files. A threshold shift is the vacuum step of a blank, which is the same stack with a layer of HfO₂, less this stack's. The learned potential is poor for open 4f shells, so it melted Y in place of Dy, and only the DFT relaxation tells the two apart. There Dy is trivalent, with its 4f electrons held in the core, so their levels are left out of the gap.", "check_against_measurements": "This method missed its check: for six elements, differences between mean shifts were 0.32 V off, where 0.25 was allowed and predicting no change gives 0.44. That supports a large change's direction, and not its size. The other quantities are unchecked. Measured with Dy alone, in other stacks: about −0.25 V from a 1 nm cap, of which an unknown share reached the interface (Van Elshocht et al., Journal of Vacuum Science and Technology B 27, 209, 2009). No measured shift was compared for Sn.", "limits": "There is no silicon channel, gate metal or fixed charge, and the layer was put at the interface by hand. The potentials have no explicit long-range electrostatics. PET-MAD's energies favour large dipoles more than r²SCAN's do, so it probably exaggerates differences between layers. The slab's free faces can set its gap. The melt's height is fixed by an assumed volume for each oxide, which the added thickness mostly repeats.", "note": "This is one small glass. Its step scatters from glass to glass by 0.6 to 1.2 V, depending on the layer, so only the mean of many is a prediction. A state's shares are as our DFT code divides it among the atoms, and another division would give other shares.", "caution": "Some of these results are doubtful; see the notes after them.", "zero_of_the_shifts": "The blank only adds HfO₂ to HfO₂, which should shift nothing, yet its vacuum step lies 0.26 ± 0.05 V from that of the stack with no layer, for an unknown cause. So the zero of these shifts is unsure by about that much, and those from the blank were mostly more negative than the measured ones. This layer's mean shift is negative from the blank and positive from the stack with no layer, so the calculation doesn't show which way it moves a threshold.", "threshold_shift_of_all_cells_V": {"mean": -0.231, "standard_error": 0.069, "cells": 121, "mean_from_the_stack_with_no_layer": 0.03}, "r2SCAN": {"vacuum_step_hafnia_less_silica_eV": -0.806, "slab_gap_eV": 2.746, "highest_filled_state_shares": {"O": 0.95, "Si": 0.0, "Hf": 0.05, "Sn": 0.0, "Dy": 0.0}, "lowest_empty_state_shares": {"O": 0.56, "Si": 0.03, "Hf": 0.03, "Sn": 0.36, "Dy": 0.02}, "threshold_shift_V": -0.743, "largest_force_left_eV_per_angstrom": 0.102, "dopants": {"Dy": {"effective_coordination_number": 5.61, "oxygen_bond_angstrom": 2.312, "share_of_its_oxygens_on_Si": 0.43, "share_of_its_oxygens_on_Hf": 0.52}, "Sn": {"effective_coordination_number": 4.84, "oxygen_bond_angstrom": 2.032, "share_of_its_oxygens_on_Si": 0.33, "share_of_its_oxygens_on_Hf": 0.56}}, "Si_O_Si_bridges": 43, "oxygens_on_one_Si": 10, "O_O_bonds": 0}, "structure_from_the_learned_potentials": {"cell_angstrom": [10.5, 10.5, 29.0], "elements": "O O Si O O O O O O O Si O O O Si Si O O Si Si O O Si Si O O Si O Si Si O Si Si Si Si Si O Si Si O Si O Si O O O O O Si O O O O O O Si O O O O O O O Si O O Si O O O O O Hf O O Hf O O O O O Hf Hf Hf O Hf O O O O Hf O O O Hf O O Hf Hf O O O O O O O Hf O O O Hf Hf Hf O O O O O O O O Hf O O O Hf Hf Hf O Hf O Hf O O Hf O O O O Hf Hf Hf O O Sn Dy O O Sn O O Dy Dy O Sn Dy O O O O O O O Sn O O", "tags": "0101110100101101000010010111110001110000000001010000111101111101111110002112122122111122222122111122112112122111211221212211211212222112112212211111111111111111111111", "positions_angstrom": [[8.918, 8.432, 8.288], [3.34, 0.396, 12.005], [9.775, 1.052, 7.055], [7.517, 7.413, 10.321], [9.794, 8.559, 10.841], [5.763, 0.574, 11.043], [4.837, 8.443, 7.886], [8.213, 5.533, 14.377], [6.283, 1.078, 8.502], [0.777, 1.049, 6.467], [5.193, 9.201, 14.57], [5.702, 6.305, 5.458], [1.212, 10.281, 10.455], [5.046, 6.744, 9.948], [7.134, 6.383, 6.33], [2.658, 9.842, 10.973], [3.78, 4.45, 5.203], [2.109, 9.531, 5.342], [1.842, 8.138, 6.184], [5.511, 2.351, 7.856], [5.23, 9.304, 12.947], [2.535, 3.349, 7.157], [4.111, 5.93, 5.854], [7.926, 3.8, 10.306], [6.579, 3.515, 7.634], [8.862, 8.952, 13.353], [0.508, 1.173, 9.941], [4.014, 4.708, 12.076], [9.794, 8.102, 12.396], [8.518, 8.6, 9.833], [4.159, 5.885, 7.478], [8.142, 3.76, 7.356], [2.794, 3.078, 8.726], [2.127, 7.203, 12.514], [2.54, 4.49, 11.438], [8.218, 5.514, 12.759], [8.94, 2.442, 6.755], [2.239, 0.499, 6.04], [9.228, 8.556, 6.698], [8.087, 7.658, 5.928], [5.133, 6.892, 8.321], [8.111, 5.044, 6.331], [3.501, 2.99, 5.892], [4.367, 2.756, 8.925], [4.866, 2.257, 6.382], [10.317, 1.751, 11.295], [2.849, 6.98, 5.535], [7.608, 2.233, 10.416], [3.508, 9.333, 8.216], [3.264, 0.193, 7.322], [6.653, 6.576, 7.872], [2.259, 8.384, 7.753], [6.638, 4.774, 10.19], [1.733, 5.922, 11.658], [1.767, 3.356, 12.278], [4.92, 0.314, 12.353], [0.204, 7.961, 6.24], [2.546, 4.283, 9.807], [7.834, 10.047, 9.996], [6.643, 6.088, 12.363], [5.493, 7.677, 15.105], [8.915, 2.039, 14.102], [8.663, 4.085, 8.867], [6.912, 0.846, 9.972], [3.66, 9.779, 9.719], [9.333, 6.554, 12.309], [6.418, 6.286, 10.697], [1.75, 1.956, 9.243], [8.525, 4.216, 11.799], [9.102, 10.183, 6.445], [2.8, 1.732, 5.11], [9.939, 0.973, 8.674], [10.235, 8.026, 23.464], [1.36, 0.002, 20.187], [8.464, 0.027, 20.214], [6.734, 2.778, 23.466], [8.348, 2.7, 19.877], [1.488, 4.072, 23.838], [3.235, 1.303, 22.076], [5.136, 10.447, 20.212], [10.233, 9.278, 21.88], [3.235, 2.777, 23.464], [1.511, 1.246, 18.562], [6.726, 9.166, 19.77], [0.538, 7.903, 18.67], [5.781, 3.48, 16.711], [8.485, 1.632, 23.89], [3.235, 6.554, 22.078], [6.736, 6.553, 22.078], [8.483, 9.321, 23.838], [8.485, 5.441, 22.365], [4.938, 4.834, 20.103], [10.236, 6.556, 22.074], [1.484, 1.63, 23.888], [10.209, 9.393, 19.792], [9.82, 7.893, 16.196], [1.566, 0.921, 14.229], [10.003, 3.951, 19.564], [3.235, 8.027, 23.465], [4.984, 1.631, 23.89], [8.534, 8.135, 19.398], [1.427, 6.057, 16.21], [10.234, 1.304, 22.078], [3.513, 3.639, 14.958], [6.522, 3.466, 14.849], [4.985, 6.881, 23.89], [4.788, 0.792, 18.426], [6.734, 9.276, 21.882], [10.234, 4.028, 21.884], [3.25, 7.488, 17.313], [1.798, 6.348, 18.261], [8.383, 1.325, 18.386], [6.736, 8.026, 23.465], [5.021, 5.31, 16.359], [5.902, 2.539, 18.642], [4.981, 4.072, 23.839], [8.481, 4.073, 23.84], [0.361, 3.669, 14.766], [6.735, 1.304, 22.078], [3.41, 1.994, 19.254], [8.487, 6.88, 23.89], [4.985, 0.191, 22.365], [8.457, 5.277, 20.186], [4.813, 1.632, 16.404], [3.234, 4.027, 21.88], [3.099, 3.878, 19.812], [6.825, 4.103, 19.709], [1.484, 0.191, 22.363], [1.805, 2.255, 16.753], [4.984, 5.441, 22.366], [4.984, 9.321, 23.838], [8.483, 0.192, 22.365], [6.734, 4.026, 21.882], [5.59, 7.769, 18.98], [9.153, 7.032, 17.868], [1.483, 9.322, 23.836], [7.292, 4.457, 17.703], [9.759, 2.829, 17.804], [3.235, 9.276, 21.881], [10.235, 2.777, 23.466], [1.944, 4.102, 15.958], [1.484, 5.442, 22.366], [1.484, 6.881, 23.89], [6.753, 10.436, 18.181], [7.034, 1.428, 14.593], [1.819, 8.001, 15.458], [10.134, 0.237, 18.225], [2.983, 6.888, 13.869], [3.048, 1.098, 15.574], [5.317, 1.36, 13.526], [1.652, 5.419, 20.135], [4.781, 5.187, 13.946], [7.99, 7.9, 14.996], [2.794, 4.56, 17.915], [5.278, 7.088, 17.172], [8.898, 3.692, 15.81], [2.964, 0.116, 17.541], [10.31, 5.386, 18.096], [6.594, 9.951, 15.086], [7.348, 7.15, 16.984], [0.786, 7.974, 13.161], [3.717, 9.662, 15.107], [2.728, 8.358, 11.582], [0.405, 2.253, 13.199], [7.604, 1.92, 16.513], [1.183, 2.858, 19.775]]}, "structure_after_r2SCAN": {"cell_angstrom": [10.5, 10.5, 29.0], "elements": "O O Si O O O O O O O Si O O O Si Si O O Si Si O O Si Si O O Si O Si Si O Si Si Si Si Si O Si Si O Si O Si O O O O O Si O O O O O O Si O O O O O O O Si O O Si O O O O O Hf O O Hf O O O O O Hf Hf Hf O Hf O O O O Hf O O O Hf O O Hf Hf O O O O O O O Hf O O O Hf Hf Hf O O O O O O O O Hf O O O Hf Hf Hf O Hf O Hf O O Hf O O O O Hf Hf Hf O O Sn Dy O O Sn O O Dy Dy O Sn Dy O O O O O O O Sn O O", "tags": "0101110100101101000010010111110001110000000001010000111101111101111110002112122122111122222122111122112112122111211221212211211212222112112212211111111111111111111111", "positions_angstrom": [[8.918, 8.432, 8.288], [3.216, 0.328, 11.964], [9.775, 1.052, 7.055], [7.469, 7.428, 10.305], [9.714, 8.539, 10.871], [5.658, 0.576, 10.921], [4.837, 8.443, 7.886], [7.958, 5.429, 14.377], [6.283, 1.078, 8.502], [0.777, 1.049, 6.467], [5.046, 9.162, 14.363], [5.702, 6.305, 5.458], [1.107, 10.268, 10.431], [4.998, 6.755, 9.934], [7.134, 6.383, 6.33], [2.544, 9.789, 10.921], [3.78, 4.45, 5.203], [2.109, 9.531, 5.342], [1.842, 8.138, 6.184], [5.511, 2.351, 7.856], [5.143, 9.236, 12.738], [2.535, 3.349, 7.157], [4.111, 5.93, 5.854], [7.901, 3.836, 10.292], [6.579, 3.515, 7.634], [8.868, 9.266, 13.418], [0.495, 1.191, 9.907], [3.847, 4.816, 11.946], [9.684, 8.306, 12.469], [8.477, 8.615, 9.824], [4.159, 5.885, 7.478], [8.142, 3.76, 7.356], [2.794, 3.078, 8.726], [1.96, 7.171, 12.398], [2.382, 4.5, 11.358], [8.074, 5.551, 12.784], [8.94, 2.442, 6.755], [2.239, 0.499, 6.04], [9.228, 8.556, 6.698], [8.087, 7.658, 5.928], [5.133, 6.892, 8.321], [8.111, 5.044, 6.331], [3.501, 2.99, 5.892], [4.367, 2.756, 8.925], [4.866, 2.257, 6.382], [10.195, 1.799, 11.173], [2.849, 6.98, 5.535], [7.549, 2.275, 10.461], [3.508, 9.333, 8.216], [3.264, 0.193, 7.322], [6.653, 6.576, 7.872], [2.259, 8.384, 7.753], [6.601, 4.789, 10.15], [1.473, 5.877, 11.606], [1.672, 3.308, 12.164], [4.811, 0.259, 12.208], [0.204, 7.961, 6.24], [2.441, 4.309, 9.727], [7.825, 10.076, 10.004], [6.52, 6.09, 12.315], [5.257, 7.627, 14.884], [8.743, 2.059, 13.921], [8.663, 4.085, 8.867], [6.894, 0.873, 9.974], [3.6, 9.78, 9.714], [9.025, 6.829, 12.661], [6.368, 6.297, 10.659], [1.788, 1.918, 9.247], [8.55, 4.387, 11.729], [9.102, 10.183, 6.445], [2.8, 1.732, 5.11], [9.939, 0.973, 8.674], [9.822, 8.071, 23.087], [0.908, 0.049, 19.779], [8.062, 0.043, 19.864], [6.321, 2.824, 23.089], [7.986, 2.721, 19.553], [1.074, 4.117, 23.461], [2.821, 1.348, 21.7], [4.707, 10.469, 19.865], [9.82, 9.323, 21.503], [2.822, 2.822, 23.087], [0.955, 1.32, 18.15], [6.309, 9.158, 19.443], [0.075, 7.704, 18.583], [5.451, 3.43, 16.353], [8.072, 1.678, 23.514], [2.821, 6.599, 21.702], [6.323, 6.598, 21.701], [8.07, 9.367, 23.461], [8.072, 5.486, 21.989], [4.559, 4.816, 19.718], [9.822, 6.601, 21.698], [1.07, 1.676, 23.512], [9.816, 9.348, 19.426], [9.397, 7.699, 16.201], [1.286, 0.86, 13.988], [9.694, 3.913, 19.289], [2.822, 8.072, 23.088], [4.571, 1.676, 23.513], [8.087, 8.124, 19.192], [1.162, 6.116, 15.866], [9.821, 1.35, 21.701], [3.418, 3.697, 14.736], [6.309, 3.422, 14.582], [4.572, 6.926, 23.513], [4.347, 0.778, 18.097], [6.321, 9.322, 21.505], [9.821, 4.073, 21.507], [2.917, 7.495, 17.09], [1.356, 6.321, 17.914], [7.992, 1.244, 18.129], [6.323, 8.071, 23.088], [4.719, 5.295, 16.174], [5.549, 2.513, 18.307], [4.567, 4.117, 23.462], [8.068, 4.118, 23.463], [0.123, 3.748, 14.498], [6.322, 1.349, 21.702], [2.984, 2.01, 18.796], [8.074, 6.926, 23.514], [4.571, 0.236, 21.988], [8.099, 5.342, 19.733], [4.492, 1.579, 16.103], [2.821, 4.072, 21.503], [2.714, 3.852, 19.462], [6.449, 4.076, 19.342], [1.07, 0.237, 21.986], [1.535, 2.338, 16.385], [4.571, 5.487, 21.989], [4.571, 9.366, 23.462], [8.07, 0.237, 21.988], [6.321, 4.071, 21.505], [5.147, 7.729, 18.785], [8.614, 6.797, 17.807], [1.07, 9.367, 23.459], [7.047, 4.416, 17.364], [9.615, 2.586, 17.643], [2.822, 9.321, 21.504], [9.822, 2.822, 23.089], [1.774, 4.186, 15.613], [1.071, 5.487, 21.989], [1.07, 6.926, 23.514], [6.327, 10.404, 17.853], [6.912, 1.378, 14.373], [1.746, 8.102, 15.267], [9.681, 0.082, 17.807], [2.854, 6.881, 13.726], [2.736, 1.06, 15.307], [5.201, 1.301, 13.365], [1.189, 5.345, 19.777], [4.666, 5.318, 13.789], [7.829, 7.881, 14.844], [2.421, 4.58, 17.595], [4.926, 7.07, 16.966], [8.693, 3.694, 15.703], [2.461, 0.07, 17.129], [9.947, 5.195, 17.661], [6.433, 9.903, 14.895], [6.935, 7.175, 16.798], [0.703, 8.039, 13.09], [3.56, 9.648, 14.842], [2.586, 8.266, 11.416], [0.193, 2.291, 13.052], [7.357, 1.895, 16.27], [0.843, 2.811, 19.544]]}, "notes_on_the_results": {"known_limit": "Where our DFT code holds a lanthanide's 4f shell in the core, it uses pslibrary's PAW files with an added f projector. That projector was set by agreement with VASP, so a repeat in VASP isn't wholly independent. "}, "run_times": ["melt and quench of 2 cells with the learned potential PET-MAD, 64 runs (166 atoms): 2,540 to 7,335 s each on 4 vCPUs (AMD EPYC, Intel Xeon).", "r²SCAN relaxation in our DFT code, 127 runs (166 atoms): 110 to 2,167 s each on 16 vCPUs (AMD EPYC, Intel Xeon).", "HSE06 single point in our DFT code, 3 runs (166 atoms): 571 to 743 s each on 16 vCPUs (AMD EPYC)."]}